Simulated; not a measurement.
{"formula": "Lu2Cu2O2SeS", "space_group": "P4mm", "property": "relaxed structure and formation energy", "method": {"name": "r²SCAN", "program": "dft", "known_error": "On compounds other than oxides and halides in our tests, it missed measured formation enthalpies by 0.06 eV per atom and volumes by 1.6% on average. Its competing phases and elements may have used any of our builds. Put on one zero, their energies agreed within 0.13 meV per atom in nine of ten, but about one magnetic run in fifty ended in another state."}, "notes": ["A learned potential took the relaxation's first steps, and DFT finished it. No distortion of lower symmetry was looked for, except any that an order of spins or orbitals brings, so the crystal may be unstable against one.", "The hull is built from a list of measured and predicted phases of these elements, in the same method. Most of those were relaxed by a learned potential and then loosely by DFT, which in a few left the potential's cell as it was.", "In our tests the cohesive energies of 22 transition metals missed by 0.4 eV per atom on average, and a compound carries its elements' errors in proportion.", "A label such as Lu1 counts that element's sites, in the structure's order.", "Our list of phases has no other structure of this formula, so none was compared.", "r²SCAN puts Cu's and Ag's filled d levels too high, so such a compound's gap is typically 0.6 to 1.1 eV too narrow, and can close."], "values": {"formation_energy_eV_per_atom": -2.152, "energy_above_hull_meV_per_atom": 69, "cohesive_energy_eV_per_atom": 5.6, "band_gap_eV": 1.66, "gap_is_direct": true, "least_direct_gap_eV": 1.66, "density_g_per_cm3": 8.48, "volume_Å3_per_atom": 15.17, "magnetic_order": "none", "dimensions_of_bonding": 3, "is_polar": true, "nearest_neighbours_Å": {"Lu–O": 2.18, "Cu–S": 2.35, "Cu–Se": 2.54}, "neighbours": {"Lu1": "4 O at 2.18 Å and 4 S at 3.09 Å", "Lu2": "4 O at 2.19 Å and 4 Se at 3.14 Å [LuO₄Se₄ square antiprism]", "Cu": "2 S at 2.35 Å, 2 Se at 2.54 Å and 4 Cu at 2.67 Å [CuS₂Se₂ tetrahedron, angles 96 to 114°]", "O": "4 Lu (2 at 2.18 and 2 at 2.19 Å)", "Se": "4 Cu at 2.54 Å and 4 Lu at 3.14 Å", "S": "4 Cu at 2.35 Å and 4 Lu at 3.09 Å"}, "shortest_distances_of_other_pairs_Å": {"Lu–Lu": 3.46, "Lu–Cu": 3.51}, "lowest_mixture_of_other_formulas": [{"formula": "Lu2O2S", "space_group": "P-3m1", "share_of_atoms": 0.625, "formation_energy_eV_per_atom": -3.457, "structure_is_from": "the Materials Project"}, {"formula": "Cu3Se2", "space_group": "P-42_1m", "share_of_atoms": 0.312, "formation_energy_eV_per_atom": -0.191, "structure_is_from": "the Materials Project"}, {"formula": "Cu", "share_of_atoms": 0.062}], "energy_above_that_mixture_meV_per_atom": 69}, "structure": {"cell": {"a": 3.775, "c": 8.515}, "sites": [["Lu", "1a", 0, 0, 0], ["Lu", "1b", 0.5, 0.5, 0.2583], ["Cu", "2c", 0.5, 0, 0.6529], ["O", "2c", 0.5, 0, 0.129], ["Se", "1a", 0, 0, 0.4531], ["S", "1b", 0.5, 0.5, 0.8181]], "relaxed_in": "r²SCAN", "before_relaxation": {"source": "a calculated one from the Open Quantum Materials Database", "space_group": "P4mm", "cell": {"a": 3.766, "c": 8.535}, "sites": [["Lu", "1a", 0, 0, 0], ["Lu", "1b", 0.5, 0.5, 0.2544], ["Cu", "2c", 0.5, 0, 0.6489], ["O", "2c", 0.5, 0, 0.1268], ["Se", "1a", 0, 0, 0.4495], ["S", "1b", 0.5, 0.5, 0.8165]]}}, "notes_on_the_results": {"notes": ["Through its 4 O and 4 S, Lu1 shares faces with 4 Lu, edges with 4 Lu and 4 Cu, and corners with 4 Lu and 8 Cu. Through its 4 O and 4 Se, Lu2 shares faces with 4 Lu, edges with 4 Lu and 4 Cu, and corners with 4 Lu and 8 Cu. Through its 2 Se and 2 S, Cu shares edges with 4 Lu and 4 Cu, and corners with 8 Lu and 4 Cu (Cu–Se/S–Cu 96 to 107°).", "The formation energy is relative to hcp Lu (ferromagnetic in r²SCAN, unlike the real metal; the moments lower that metal by about 25 meV per Lu atom), fcc Cu, O₂ molecules, trigonal Se and orthorhombic S₈.", "No moments survive from a start with parallel spins.", "The band gap is direct, at Γ."]}, "run_times": {"relaxation_and_ground_state": ["The learned potential PET-MAD, first guess at the structure, which DFT may not use (8 atoms): 15 s on 4 vCPUs (AMD EPYC).", "r²SCAN single point, 2 runs (8 atoms): 18 s (72 k-points, spin-polarised) and 19 s (294 k-points) on 4 vCPUs (Intel Xeon).", "r²SCAN relaxation (8 atoms, 72 k-points, 5 steps): 16 s on 4 vCPUs (Intel Xeon).", "r²SCAN single point with band energies, 2 runs (8 atoms, 72 k-points): 11 s (bands at 3 k-points) and 20 s (bands at 69 k-points) on 4 vCPUs (Intel Xeon).", "Together these used 6.6 vCPU-minutes."]}}